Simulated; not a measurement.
{"formula": "VNi9Sn2", "space_group": "P4/mmm", "property": "Mössbauer parameters", "of": {"nucleus": "119Sn"}, "method": {"name": "r²SCAN", "program": "dft", "known_error": "In our tests its isomer shifts missed 27 measured ones by 0.12 mm/s on average, and its splittings were typically a quarter off, and too large for tin(II)."}, "notes": ["The parameters are for atoms at rest. Velocities are for the γ ray of 23.87 keV. The splitting has the sign of eQVzz, for the excited level's tabulated quadrupole moment Q of −132 mb (Stone, IAEA, INDC(NDS)-0833, 2021).", "The isomer shift is against CaSnO₃ or SnO₂, from the density at the nucleus by a straight line that is fitted to the measured shifts of 27 sites. How well it ranks similar crystals hasn't been tested.", "Spin–orbit coupling is left out, which can move the gradients at and beside Sn. In our tests it moved some heavy elements' by next to nothing, and Bi's in Bi₂Se₃ by over half."], "structure": {"cell": {"a": 3.643, "c": 10.827}, "sites": [["V", "1a", 0, 0, 0], ["Ni", "1c", 0.5, 0.5, 0], ["Ni", "2e", 0, 0.5, 0.5], ["Ni", "2h", 0.5, 0.5, 0.3267], ["Ni", "4i", 0, 0.5, 0.1516], ["Sn", "2g", 0, 0, 0.3285]], "relaxed_in": "r²SCAN", "starting_structure": "a calculated one, made by putting other elements into a structure from the Materials Project or the Crystallography Open Database and relaxing it with the learned potential PET-OMat"}, "values": {"sites": {"Sn": {"isomer_shift_mm_per_s": 1.36, "quadrupole_splitting_mm_per_s": -0.1, "Vzz_1e21_V_per_m2": 1.19, "asymmetry": 0, "Vzz_axis": "along c"}}}, "ground_state": {"method": "r²SCAN", "program": "dft", "energy_above_hull_meV_per_atom": 6, "magnetic_order": "none"}, "notes_on_the_results": {"notes": ["By Löwdin's projections, Sn's valence shell holds 1.46 s and 3.10 p electrons, of which the p orbital along the axis of Vzz holds 1.05 electrons, and the two across it 1.03 each on average. These counts move charge from anions to cations, so they compare only between sites with like neighbours, and to about 0.03 electron. In our tests an imbalance of under 0.2 electron followed the gradient poorly. In a few test crystals an s electron was worth about +3.6 mm/s of shift, and a p electron −0.4."]}, "run_times": {"this_property": ["r²SCAN single point with electric field gradients (12 atoms, 1,296 k-points): 25 s on 16 vCPUs (AMD EPYC).", "r²SCAN single point with electric field gradients (12 atoms, 588 k-points): 46 s on 4 vCPUs (AMD EPYC).", "r²SCAN single point (12 atoms, 588 k-points): 60 s on 4 vCPUs (AMD EPYC).", "Together these used 14 vCPU-minutes."]}}